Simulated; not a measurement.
{"formula": "Ag2ZrSeS2", "space_group": "C2/m", "property": "relaxed structure and formation energy", "method": {"name": "r²SCAN", "program": "dft", "known_error": "On compounds other than oxides and halides in our tests, it missed measured formation enthalpies by 0.06 eV per atom and volumes by 1.6% on average. Its competing phases and elements may have used any of our builds. Put on one zero, their energies agreed within 0.13 meV per atom in nine of ten, but about one magnetic run in fifty ended in another state."}, "notes": ["A learned potential took the relaxation's first steps, and DFT finished it. No distortion of lower symmetry was looked for, except any that an order of spins or orbitals brings, so the crystal may be unstable against one.", "The hull is built from a list of measured and predicted phases of these elements, in the same method. Most of those were relaxed by a learned potential and then loosely by DFT, which in a few left the potential's cell as it was.", "In our tests the cohesive energies of 22 transition metals missed by 0.4 eV per atom on average, and a compound carries its elements' errors in proportion.", "A label such as Ag1 counts that element's sites, in the structure's order.", "Our list of phases has no other structure of this formula, so none was compared.", "r²SCAN puts Cu's and Ag's filled d levels too high, so such a compound's gap is typically 0.6 to 1.1 eV too narrow, and can close."], "values": {"formation_energy_eV_per_atom": -0.885, "energy_above_hull_meV_per_atom": 78, "cohesive_energy_eV_per_atom": 4.2, "band_gap_eV": 1.17, "gap_is_direct": false, "least_direct_gap_eV": 1.28, "density_g_per_cm3": 5.43, "volume_Å3_per_atom": 22.95, "magnetic_order": "none", "dimensions_of_bonding": 3, "is_polar": false, "nearest_neighbours_Å": {"Zr–S": 2.43, "Ag–S": 2.48, "Ag–Se": 2.57}, "neighbours": {"Ag1": "4 S (2 at 2.51, 1 at 2.52 and 1 at 2.76 Å), 1 Ag at 2.86 Å and 2 Zr at 3.23 Å [AgS₄ tetrahedron, uneven bonds, angles 98 to 120°]", "Ag2": "1 S at 2.48 Å, 3 Se (1 at 2.57 and 2 at 3.01 Å), 2 Ag at 2.89 Å and 1 Zr at 3.22 Å [AgSSe₃, with angles of 81, 88, 118 and 145°]", "Zr": "3 S (1 at 2.43 and 2 at 2.55 Å), 3 Se (2 at 2.81 and 1 at 2.92 Å) and 3 Ag (1 at 3.22 and 2 at 3.23 Å) [ZrS₃Se₃ octahedron, angles 75 to 106°]", "Se": "3 Ag (1 at 2.57 and 2 at 3.01 Å) and 3 Zr (2 at 2.81 and 1 at 2.92 Å)", "S1": "2 Ag at 2.52 and 2.76 Å and 2 Zr at 2.55 Å", "S2": "1 Zr at 2.43 Å and 3 Ag (1 at 2.48 and 2 at 2.51 Å)"}, "shortest_distances_of_other_pairs_Å": {"Zr–Zr": 3.89}, "lowest_mixture_of_other_formulas": [{"formula": "Ag2Se", "space_group": "P2_12_12_1", "share_of_atoms": 0.5, "formation_energy_eV_per_atom": -0.132, "structure_is_from": "the Materials Project"}, {"formula": "ZrS2", "space_group": "P-3m1", "share_of_atoms": 0.5, "formation_energy_eV_per_atom": -1.793, "structure_is_from": "the Materials Project"}], "energy_above_that_mixture_meV_per_atom": 78}, "structure": {"cell": {"a": 19.573, "b": 3.894, "c": 7.227, "beta": 90.34}, "sites": [["Ag", "4i", 0.024, 0, 0.1871], ["Ag", "4i", 0.3045, 0, 0.5083], ["Zr", "4i", 0.3524, 0, 0.9356], ["Se", "4i", 0.2392, 0, 0.1983], ["S", "4i", 0.1029, 0, 0.8711], ["S", "4i", 0.4197, 0, 0.654]], "relaxed_in": "r²SCAN", "before_relaxation": {"source": "a calculated one from the Open Quantum Materials Database", "space_group": "C2/m", "cell": {"a": 19.674, "b": 3.936, "c": 7.243, "beta": 90.88}, "sites": [["Ag", "4i", 0.0264, 0, 0.1855], ["Ag", "4i", 0.3031, 0, 0.515], ["Zr", "4i", 0.3538, 0, 0.9371], ["Se", "4i", 0.2396, 0, 0.1957], ["S", "4i", 0.1019, 0, 0.8683], ["S", "4i", 0.4198, 0, 0.6529]]}}, "notes_on_the_results": {"notes": ["Through its 4 S, Ag1 shares edges with 1 Ag and 2 Zr, and corners with 4 Ag (Ag–S–Ag 102 to 126°) and 2 Zr. Through its 3 Se and 1 S, Ag2 shares a face with 1 Zr, edges with 2 Ag, and corners with 4 Ag (Ag–Se/S–Ag 81 to 126°) and 7 Zr. Through its 3 Se and 3 S, Zr shares a face with 1 Ag, edges with 2 Ag and 4 Zr, and corners with 9 Ag.", "The formation energy is relative to fcc Ag, ω-Zr (lower in r²SCAN than its usual form), trigonal Se and orthorhombic S₈.", "No moments survive from a start with parallel spins.", "The band gap is indirect, from a point near k = (0, 0.13, 0) to the zone-boundary point k = (0, 0, 0.5). The least direct gap lies at the zone-boundary point k = (1, 0, 0). Here k is in the reciprocal axes of the conventional cell."]}, "run_times": {"relaxation_and_ground_state": ["The learned potential PET-MAD, first guess at the structure, which DFT may not use (12 atoms): 14 s on 4 vCPUs (AMD EPYC).", "r²SCAN single point, 2 runs (12 atoms): 15 s (36 k-points, spin-polarised) and 21 s (144 k-points) on 4 vCPUs (AMD EPYC).", "r²SCAN relaxation (12 atoms, 36 k-points, 7 steps): 22 s on 4 vCPUs (AMD EPYC).", "r²SCAN single point with band energies (12 atoms, 36 k-points, bands at 100 k-points): 14 s on 16 vCPUs (AMD EPYC).", "r²SCAN single point with band energies, 2 runs (12 atoms, 36 k-points): 10 s (bands at 10 k-points) and 21 s (bands at 40 k-points) on 4 vCPUs (AMD EPYC).", "Together these used 11 vCPU-minutes."]}}